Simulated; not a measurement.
{"formula": "Na4PaF10", "space_group": "P4/m", "property": "refractive index and optical absorption", "method": {"name": "r²SCAN by independent particles, moved to HSE06's gap, without excitons, local fields, phonons or spin–orbit coupling", "program": "dft", "known_error": "We have no test on magnets, and in our tests on 54 other crystals with direct gaps over 1.2 eV, it missed the refractive index measured below the gap by 3% on average."}, "notes": ["In a magnet one shift for all transitions is crude, and those within an ion's own shell, which colour many such crystals, are missing. If p, d or f levels of Pa form a band edge, spin–orbit coupling mixes them, which can brighten a weak or forbidden transition, though not one that parity forbids, and can shrink the spread between polarisations. r²SCAN misplaces the f levels of Pa, so the transitions from or to them are unreliable.", "The onsets share the error of HSE06's gap. We have no test on such magnets, and in our tests on 44 magnetic insulators of 3d metals HSE06 missed the measured gap by 0.7 eV on average.", "The remaining notes are on the crystal's structure and ground state.", "Few compounds of Pa have been made, so a missing competing phase is likelier than usual.", "Where the moments lie on non-metals, the gap in r²SCAN can be far narrower than a hybrid functional's.", "r²SCAN can choose the wrong magnetic order, or give one to a crystal that really has none."], "caution": "The crystal's structure or ground state is in some doubt; see the notes after the results.", "values": {"refractive_index_at_long_wavelengths": 1.49, "electronic_permittivity": 2.21, "refractive_index_at_589_nm": 1.51, "refractive_index_at_589_nm_by_polarisation": {"across c": 1.46, "along c": 1.6}, "birefringence_at_long_wavelengths": 0.116, "birefringence_at_589_nm": 0.138, "abbe_number": 35, "onset_of_direct_absorption_at_1_per_μm_eV": 4.6, "onset_above_band_gap_eV": 0.72, "onset_of_direct_absorption_at_10_per_μm_eV": 4.75, "direct_absorption_at_589_nm_per_μm": 0, "efficiency_of_an_ideal_solar_cell_0.5_μm_thick_by_direct_absorption_percent": 0.0}, "structure": {"cell": {"a": 8.678, "c": 5.325}, "sites": [["Na", "4j", 0.1992, 0.4012, 0], ["Na", "4k", 0.1124, 0.711, 0.5], ["Pa", "1a", 0, 0, 0], ["Pa", "1d", 0.5, 0.5, 0.5], ["F", "4i", 0, 0.5, 0.3122], ["F", "8l", 0.0885, 0.1888, 0.2362], ["F", "8l", 0.3171, 0.5994, 0.2614]], "relaxed_in": "r²SCAN", "starting_structure": "a calculated one from the Alexandria database"}, "ground_state": {"method": "r²SCAN", "program": "dft", "energy_above_hull_meV_per_atom": 20, "magnetic_order": "antiferromagnetic", "kind_of_order_is_decided_in_this_method": false}, "notes_on_the_results": {"notes": ["Every transition is moved up by 1.90 eV, which makes the least direct gap 3.90 eV, as in HSE06. That is also its band gap, to within 0.02 eV.", "The transition across r²SCAN's least direct gap is forbidden or nearly so: its Kane energy 2|p|²/m is under 0.01 eV. The first transition at that point whose mean Kane energy is 1 eV or more lies 1.47 eV higher.", "Direct absorption that is under 1 per μm, but can still matter in a thick piece, begins at the least direct gap of 3.90 eV.", "Some polarisation reaches 1 per μm at 3.95 eV, and each has done so by 4.35 eV. But they don't all reach it at once until 6.92 eV. By axis, it is first reached at 3.95 eV across c and 4.34 eV along c.", "Up to 11 eV, the mean ε₂, smoothed by 0.1 eV, has 5 peaks, of which the lowest in energy and the most prominent are 0.60 at 4.8 eV, 2.7 at 5.4 eV, 1.7 at 7.9 eV and 1.3 at 9.3 eV.", "The remaining notes are on the crystal's structure and ground state.", "The crystal's relaxation began in space group I4/m with 15 atoms in the primitive cell, and didn't keep that symmetry.", "Against the structure on which the magnetic orders were first compared, the lowest one's relaxation strains the crystal by up to 1.4% and shifts atoms by up to 0.33 Å."]}, "run_times": {"this_property": ["HSE06 single point with band energies (60 atoms, 8 k-points, bands at 3 k-points, spin-polarised): 10 min on 32 vCPUs (Intel Xeon).", "r²SCAN single point with independent-particle optics, 2 runs (60 atoms, 160 k-points, spin-polarised): 2.5 min (1 k-point for the optics, 132 empty bands) and 1.8 h (222 empty bands, k·p interpolation between the k-points) on 16 vCPUs (Intel Xeon).", "Together these used 35 vCPU-hours."]}}